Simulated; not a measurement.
{"formula": "LiPb2US5", "space_group": "Cmc2_1", "property": "effective masses", "method": {"name": "r²SCAN+rVV10 without spin–orbit coupling or phonons, as the bare bands' conductivity masses, averaged over each edge's carriers at 300 K", "program": "The DFT code and BoltzTraP2 26.3.1"}, "notes": ["A carrier's mass is the harmonic mean over directions.", "The distance to the next band is the least at one k-point, among the states within 0.1 eV of the edge.", "The moments are held in their order, which a real crystal may have lost at 300 K. Another order, even of nearly the same energy, can halve or double a heavy mass.", "In reality an actinide's 5f bands are much changed by spin–orbit coupling and by correlation, which are left out, so the figures for any edge that is made of them are only a rough guide.", "The remaining notes are on the crystal's structure and ground state.", "A partly filled 5f shell has several states in r²SCAN, and a calculation can end in one that is up to 0.1 eV per atom above the lowest, with another gap and another ranking of the magnetic orders.", "The ground state's moments on uranium are the spins alone, without the orbital moments that spin–orbit coupling brings. The real moments on uranium, and their order, may be quite different, or they may vanish.", "r²SCAN puts the filled 5f levels of uranium too high and the empty ones too low, so the real gap may be much wider than r²SCAN's.", "With spin–orbit coupling a gap in r²SCAN+rVV10 is usually too narrow, so it needn't be nearer the real one than the gap without.", "r²SCAN+rVV10 can choose the wrong magnetic order, or give one to a crystal that really has none."], "caution": "Some of these results are doubtful; see the notes after them.", "structure": {"cell": {"a": 4.018, "b": 17.059, "c": 12.641}, "sites": [["Li", "4a", 0, 0.0581, 0], ["Pb", "4a", 0, 0.3911, 0.157], ["Pb", "4a", 0, 0.4099, 0.7962], ["U", "4a", 0, 0.2835, 0.4283], ["S", "4a", 0, 0.0026, 0.1715], ["S", "4a", 0, 0.1323, 0.4537], ["S", "4a", 0, 0.2005, 0.06], ["S", "4a", 0, 0.2317, 0.7912], ["S", "4a", 0, 0.4317, 0.3938]], "relaxed_in": "r²SCAN+rVV10", "starting_structure": "a calculated one from the Alexandria database"}, "values": {"electron_mass_mₑ": 10, "electron_masses_by_direction_mₑ": {"along c": 6.0, "along a": 11, "along b": 33}, "electron_density_of_states_mass_mₑ": 6.7, "effective_density_of_conduction_states_at_300_K_per_cm3": 4.3e+20, "distance_to_the_next_conduction_band_of_its_spin_eV": 0.0, "hole_mass_mₑ": 0.9, "hole_masses_by_direction_mₑ": {"along a": 0.39, "along c": 1.8, "along b": 5.0}, "hole_density_of_states_mass_mₑ": 1.6, "effective_density_of_valence_states_at_300_K_per_cm3": 5.3e+19, "distance_to_the_next_valence_band_of_its_spin_eV": 0.04}, "ground_state": {"method": "r²SCAN+rVV10", "program": "dft", "energy_above_hull_meV_per_atom": 32, "magnetic_order": "antiferromagnetic"}, "notes_on_the_results": {"notes": ["The gap of these bands, 0.85 eV, is well under HSE06's, 1.60, so their edges may be other states than the real ones, or have other shapes.", "The magnetic cell is twice as large as the crystal's primitive cell. That folds the bands, so the next band can be the same one, brought from another wavevector.", "The remaining notes are on the crystal's structure and ground state.", "The ground state's band edges weren't searched for again with spin–orbit coupling, so its gap with that may be too wide."], "on_the_method": {"known_error": "We have no test on magnets or on bands as narrow as its electrons', whose masses depend strongly on the functional, and whose real carriers often hop as small polarons."}}, "run_times": {"this_property": ["r²SCAN+rVV10 single point with band energies, 8 runs (36 atoms, 72 k-points, spin-polarised): from 94 s (bands at 1 k-point) to 13 min (bands at 160 k-points) on 16 vCPUs (Intel Xeon), summing to 52 min.", "BoltzTraP2, band interpolation and Boltzmann transport (36 atoms, 20 bands, 405 irreducible k-points): 7 s on 4 vCPUs (AMD EPYC).", "Together these used 14 vCPU-hours."]}}